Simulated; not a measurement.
{"step": "SiF2(CH3)2* → SiF(CH3)2* + F*", "face": "W(110)", "about": "Part of a network of reactions for the thermal atomic layer deposition of W on itself. The slab was cut from the crystal at rev-vdW-DF2's lattice (a = 3.172 Å), and is 6.7 Å thick, with its lowest 50% of atoms held. In rev-vdW-DF2's tests of this slab with Cl, CO and an adatom, a finer k-mesh than the energies' moved an energy of adsorption by up to 0.04 eV (2.1%), a wider cell (where the site was the same) by 0.010 eV (0.5%), and more held layers by 0.02 eV (0.8%), where the percentages are of those energies' mean size.", "method": "Plane-wave PAW DFT in our DFT code. rev-vdW-DF2 made the structures and vibrations, from starts that learned potentials proposed, and r²SCAN+rVV10, optB88-vdW and RPBE are single points on those structures. optB88-vdW is close kin to rev-vdW-DF2, so their agreement shows little, and RPBE has no dispersion, so it binds large fragments too weakly. A star marks what is adsorbed. Each fragment is alone in its cell on a clean face, where a film that grows is crowded and rough. Energies are electronic, with no zero-point energy unless they say so. The slab is W64, with its lowest 32 atoms held, in a cell of 1.14 nm² by 27.5 Å, with a dipole correction. Its k-mesh is 3×3 for structures and 3×3 for energies, which are extrapolated from a Gaussian smearing of 0.2 eV. Each energy had a search for lower electronic states. rev-vdW-DF2's also tested for a magnet, and the other methods have spin only where it found one. Wavenumbers are with the slab held still, so by the reduced mass the stretch of a bond to one of its atoms is too low, by up to about half where that atom is much the lighter. Reactants and products are each at their lowest found, and apart, from runs that aren't among those timed here. For a metal complex that any cycle doses, a whole silane, H2, O2, O3 and N2O, that is only among the forms in which it lands from the gas. Free molecules and solids were relaxed in rev-vdW-DF2 too, in cells and meshes of their own, and each method has one cutoff for them and the slab. Atoms count as bonded within 1.22 times the sum of their covalent radii plus 0.1 Å, and hollows of different stacking aren't told apart.", "search": "The learned potential PET-MAD began 18 scans and 40 guesses with the bonds half made, and refined the lowest. Another learned potential climbed from 32 copies of the lowest tops. DFT tried 2 of the lowest paths, and a lower one may exist. Moves between sites and conformers are taken to be faster than the step. One calculator jumped between all these structures, which is the likely cause of any warning on its trajectory's energy.", "known_errors": ["Against 15 barriers of small molecules on Ru, Rh, Ir and NiAl, derived from measurements (three are those of functionals that match molecular beams, one of them RPBE), the mean absolute error was 0.41 eV (46% of the mean size) in rev-vdW-DF2, 0.50 (55%) in r²SCAN+rVV10, 0.35 (39%) in optB88-vdW and 0.16 (18%) in RPBE. On average rev-vdW-DF2 put the 7 from the gas 0.56 eV (77%) too low, the 5 splittings on the surface 0.29 eV (31%) too low and the 3 recombinations 0.28 eV (22%) too high. In rev-vdW-DF2, 29 differences between them of over 0.2 eV (0.87 on average) were 58% off, and 86% had the right sign. So rev-vdW-DF2 missed our pass mark (0.2 eV and 25%, with differences under 50% off and 85% right in sign). RPBE met it. Trends between faces are barely tested. No measured case had a halogen, a precursor or a large ligand, or was on Mo or a silicide.", "A random 162 steps were searched again on PET-MAD alone, about three times as hard and from another seed. In rev-vdW-DF2 its top was over 0.1 eV lower (about 14% of a typical barrier) in 24, and that much higher in 11. Only 10 of the lower ones were converged saddles that lead to the products, and those were at most 0.5 eV lower.", "As a test of the program alone, VASP made r²SCAN+rVV10 single points on the same structures for 1099 steps of smaller fragments without spin. Its barriers differed from our DFT code's by a mean 0.004 eV (0.6% of their mean size), and by at most 0.03."], "outcome": "The top is a saddle that was converged on DFT's forces, with a negative curvature along its mode. DFT relaxations from its two sides gave the structures before and after it. Those could stop at 0.05 eV/Å, so either may be a shelf and no true minimum. It's the highest point of a path of several stages, not all of which DFT followed. The reactants are still whole on both sides of this saddle, so it only changes how they're bound. A further search went on from there towards the products, and its top lies 0.14 eV lower in rev-vdW-DF2.", "top_above_the_reactants_eV": {"rev-vdW-DF2": 0.33, "r²SCAN+rVV10": 0.28, "optB88-vdW": 0.37, "RPBE": 0.57, "range": "0.29 eV, 75% of their mean size (0.09 eV without RPBE)"}, "top_above_the_free_molecule_eV": {"rev-vdW-DF2": -0.1, "r²SCAN+rVV10": -0.31, "optB88-vdW": -0.16, "RPBE": 0.81, "range": "1.12 eV, 325% of their mean size (0.21 eV without RPBE)", "signs": "differ, but only by RPBE's"}, "reaction_energy_eV": {"rev-vdW-DF2": -0.49, "r²SCAN+rVV10": -0.65, "optB88-vdW": -0.36, "RPBE": -0.08, "range": "0.57 eV, 144% of their mean size (0.29 eV without RPBE)", "signs": "agree"}, "rates": {"about": "By transition-state theory, at kT/h over the highest in free energy of the top and the two sides, with no tunnelling, diffusion or count of equivalent paths. Where two fragments meet, a constant is per site, and is to be multiplied by both coverages. The adsorbate's atoms vibrate harmonically on a rigid slab, with imaginary modes and those under 50 cm⁻¹ raised to that, which understates the entropy of what is loosely bound.", "°C": [200, 300, 400], "forward": {"rev-vdW-DF2_zero_point_change_to_the_top_eV": -0.02, "rev-vdW-DF2_prefactor_over_the_top_at_300_°C_per_s": "9.2e+11", "log10_rate_constant_per_s": {"rev-vdW-DF2": [8.6, 9.2, 9.6], "r²SCAN+rVV10": [9.1, 9.6, 10.0], "optB88-vdW": [8.1, 8.8, 9.3], "RPBE": [6.0, 7.1, 7.8], "range": [3.1, 2.5, 2.2], "range_without_RPBE": [1.0, 0.8, 0.7]}}, "backward": {"rev-vdW-DF2_zero_point_change_to_the_top_eV": 0.04, "rev-vdW-DF2_prefactor_over_the_top_at_300_°C_per_s": "1.4e+13", "log10_rate_constant_per_s": {"rev-vdW-DF2": [3.9, 5.5, 6.7], "r²SCAN+rVV10": [2.8, 4.6, 5.9], "optB88-vdW": [4.9, 6.3, 7.4], "RPBE": [5.8, 7.1, 8.0], "range": [3.0, 2.5, 2.1], "range_without_RPBE": [2.1, 1.7, 1.5]}}, "from_the_gas": {"about": "Of an ideal gas that is trapped at every collision, and then either leaves or takes this step, on 15 sites a nm².", "collisions_per_site_and_s_at_10_Pa": [8200.0, 7500.0, 6900.0], "log10_chance_per_collision": {"rev-vdW-DF2": [-3.4, -3.4, -3.4], "r²SCAN+rVV10": [-1.3, -1.6, -1.9], "optB88-vdW": [-2.8, -2.9, -3.0], "RPBE": [-13.1, -11.4, -10.2], "range": [11.8, 9.8, 8.3], "range_without_RPBE": [2.1, 1.8, 1.5]}}}, "in_rev-vdW-DF2": {"apart": {"SiF2(CH3)2*": "F to 1 W", "SiF(CH3)2*": "Si to 3 W; F to 1 W", "F*": "F to 2 W"}, "along_the_path": {"before": {"eV_against_the_top_on_the_structures_mesh": -0.26, "parting_Si5–F11_Å": 1.63, "bonded": "no bond to the slab"}, "top": {"eV_against_the_top_on_the_structures_mesh": 0.0, "parting_Si5–F11_Å": 1.7, "bonded": "F to 1 W (×2)"}, "after": {"eV_against_the_top_on_the_structures_mesh": -0.28, "parting_Si5–F11_Å": 1.83, "bonded": "Si to 2 W; F to 1 W (×2)"}}, "at_the_top": {"bonds_to_the_slab_Å": {"F10–W(s)": [2.3], "F11–W(s)": [2.3]}, "own_bonds_Å": {"C1–Si5": 1.85, "Si5–C6": 1.85, "Si5–F10": 1.7, "Si5–F11": 1.7}, "bader_charge_e": -0.22, "bader_charges_e": {"C1": -0.75, "Si5": 2.9, "C6": -0.75, "F10": -0.9, "F11": -0.9}, "work_function_eV": {"clean": 5.02, "with_it": 4.19}, "d_band_centre_of_the_bonded_atoms_when_clean_eV": 0.0, "largest_move_of_a_slab_atom_Å": 0.07, "wavenumbers_cm-1": "142i 32 66 70 83 121 129 157 177 236 258 261 309 543 653 672 681 766 786 817 828 1249 1252 1390 1394 1396 1405 2935 2938 3007 3009 3029 3031", "structure_Å": "C1 0.00 0.00 3.92; H2 0.72 -0.47 3.23; H3 -0.46 -0.79 4.52; H4 0.56 0.68 4.58; Si5 -1.30 0.94 2.98; C6 -2.59 1.87 3.92; H7 -3.17 1.19 4.56; H8 -3.30 2.37 3.23; H9 -2.13 2.65 4.54; F10 -0.37 2.22 2.37; F11 -2.23 -0.34 2.37; W(s) -0.38 2.24 0.07; W(s) -2.22 -0.36 0.07"}}, "notes": ["SiF2(CH3)2* is taken as it lands from the gas, with no full bond from its Si to the slab. A form with one may be much lower, and may be the one in which it lands on another face.", "In RPBE the reactant lies above the free molecule at this structure, so that method's rates here mean little."], "run_times": ["a search for a fragment's poses with the learned potential PET-MAD (75 atoms): 407 s on 16 vCPUs (AMD EPYC).", "a search for a step's saddles with the learned potential PET-MAD, 2 runs (75 atoms): 603 to 1,149 s each on 16 vCPUs (AMD EPYC, Intel Xeon).", "rev-vdW-DF2 search for a saddle and its ends in our DFT code, with the learned potential PET-MAD choosing the steps, 2 runs (75 atoms): 2,839 to 4,167 s each on 16 vCPUs (Intel Xeon).", "rev-vdW-DF2 relaxation of a slab in our DFT code (64 atoms): 78 s on 16 vCPUs (Intel Xeon).", "rev-vdW-DF2 single point on a slab in our DFT code, with a search for lower electronic states, 3 runs (64 to 75 atoms): 57 to 400 s each on 16 vCPUs (AMD EPYC, Intel Xeon).", "r²SCAN+rVV10 single point on a slab in our DFT code, with a search for lower electronic states, 2 runs (64 to 75 atoms): 232 to 242 s each on 16 vCPUs (AMD EPYC, Intel Xeon).", "optB88-vdW single point on a slab in our DFT code, with a search for lower electronic states, 2 runs (64 to 75 atoms): 48 to 95 s each on 16 vCPUs (AMD EPYC).", "RPBE single point on a slab in our DFT code, with a search for lower electronic states, 2 runs (64 to 75 atoms): 58 to 220 s each on 16 vCPUs (Intel Xeon).", "searches for saddles and their ends with a learned potential, and not DFT (75 atoms): 25 s on one shared H100.", "rev-vdW-DF2 force constants of an adsorbate by finite differences in our DFT code, 2 runs (75 atoms): 1,637 to 1,691 s each on 16 vCPUs (AMD EPYC)."]}